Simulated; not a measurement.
{"formula": "Sr2MnWO6", "space_group": "C2/m", "property": "orbital make-up of the electronic states", "method": {"name": "r²SCAN+U (U = 1.7 eV on Mn and 3 eV on W), with Löwdin's projections of the states", "program": "our DFT code", "known_error": "In our tests on eleven compounds of Cr to Ni, VASP's U, which acts on other orbitals than our DFT code's, gave the d states 1 to 9 points more of the valence edge, in one made the lowest empty state another band's, and moved the d states' centre up by up to 0.4 eV and the anion's p down by up to 0.6 in the five where those were compared, while another choice of orbitals often changes a share by 10 to 60% of itself."}, "notes": ["Our DFT code projects the states on free atoms' orbitals, made orthogonal by Löwdin's method, and our own script averages over energy, so counts and shares are approximate.", "A shell's centre is the mean energy of the middle 80% of its filled states, over all its element's atoms, and its marks are the means around their 10% and 90% points. Its count includes its share of the bonds, so a formally empty shell has one too.", "What a shell has below the lowest energy that is counted, as in the 2s bands of N, O and F, is left out, so its count can be short.", "Energies are from the valence-band top, and states are counted down to −12 eV. A shell may have gaps between its marks, so its centre is a mean and needn't be a level. Weight in a distant band can pull a mark far out, and the centre too.", "The U lowers the filled states of the shell that it acts on and raises the empty ones, so these figures depend on its size.", "The shares of the highest filled and the lowest empty state are means over any states that are degenerate with them. Those within 0.3 eV can differ, since a flatter band nearby can outweigh that state.", "The rest of the states lies in shells that aren't named, such as most elements' outer s, or in no orbital, as between the atoms. Most metals' empty p shells aren't projected on, so their neighbours' counts and shares take in part of that weight.", "The empty d shell of Sr is projected on for the shares, and not for the counts.", "The d shell of Sr is wide enough to take in part of the neighbours' states, so its weight in the filled states can be too high.", "These states are calculated without spin–orbit coupling, which would split W 5d.", "The remaining notes are on the crystal's structure and ground state.", "In our tests on oxides of divalent Mn or Ni, the gap in r²SCAN with a U was mostly too narrow, by up to 1.8 eV.", "r²SCAN+U can choose the wrong magnetic order, or give one to a crystal that really has none."], "structure": {"cell": {"a": 9.806, "b": 5.662, "c": 5.727, "beta": 125.37}, "sites": [["Sr", "4i", 0.2498, 0, 0.7434], ["Mn", "2a", 0, 0, 0], ["W", "2d", 0, 0.5, 0.5], ["O", "4i", 0.2655, 0, 0.1947], ["O", "8j", 0.0382, 0.2618, 0.3047]], "relaxed_in": "r²SCAN+U (U = 1.7 eV on Mn and 3 eV on W)", "starting_structure": "a calculated one from the Alexandria database"}, "values": {"filled_shells": {"Mn 3d": {"electrons_per_atom": 5.2, "centre_eV": -2.26, "lower_mark_eV": -5.0, "upper_mark_eV": -0.2}, "W 5d": {"electrons_per_atom": 3.0, "centre_eV": -5.56, "lower_mark_eV": -6.3, "upper_mark_eV": -4.1}, "O 2p": {"electrons_per_atom": 5.1, "centre_eV": -3.57, "lower_mark_eV": -5.9, "upper_mark_eV": -1.8}}, "shares_within_0.3_eV_of_the_valence_band_top_percent": {"Mn 3d": 56, "O 2p": 35, "W 5d": 3, "the rest": 5}, "shares_within_0.3_eV_of_the_conduction_band_bottom_percent": {"W 5d": 61, "O 2p": 21, "Sr 4d": 7, "Mn 3d": 6, "the rest": 5}, "shares_of_the_highest_filled_state_percent": {"Mn 3d": 55, "O 2p": 39, "W 5d": 1, "Sr 4d": 1, "the rest": 5}, "shares_of_the_lowest_empty_state_percent": {"W 5d": 63, "O 2p": 14, "Sr 4d": 10, "Mn 3d": 8, "the rest": 5}}, "ground_state": {"method": "r²SCAN+U", "program": "our DFT code", "energy_above_hull_meV_per_atom": 0, "magnetic_order": "antiferromagnetic"}, "run_times": {"this_property": ["Our DFT code, r²SCAN+U single point with density of states, 2 runs (20 atoms, 75 k-points, 864-point k-mesh for the density of states, spin-polarised): 2.9 to 10 min each on 16 vCPUs (AMD EPYC).", "Of these, the runs added for the analysis of the shells (methods run: r²SCAN+U) used 47 vCPU-minutes.", "Of these, the runs added for the analysis of the band edges (methods run: r²SCAN+U) used 2.8 vCPU-hours.", "A calculation may also rest on runs that weren't added for it."]}}